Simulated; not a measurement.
{"formula": "Sr3SiO5", "space_group": "I4/mcm", "property": "Seebeck coefficient against doping and temperature", "of": {"carriers": "electrons"}, "method": {"name": "Boltzmann equation at a constant relaxation time, on HSE06's bands with spin–orbit coupling, as our own script fitted them to its levels and r²SCAN's", "program": "The DFT code and BoltzTraP2 26.3.1", "known_error": "In our only tests with gaps over 1 eV in r²SCAN, on three oxides and TiCoSb, whose gaps reach 2.2 eV, it fell short of all 14 measured coefficients, typically by a third."}, "notes": ["BoltzTraP2 interpolated the bands from 361 k-points that symmetry leaves distinct, and misses further points near the edges by about 3 meV.", "Each mass is that of one parabolic band with as many electrons and the same conductivity or Seebeck coefficient.", "The values without an axis are for grains of all orientations side by side.", "While one sign of carrier conducts, the coefficient depends on how the relaxation time changes with energy, and not on its length. The second set of values has scattering in proportion to the density of states, which in doped crystals missed measurements by more, nearly always falling short, and sometimes had the wrong sign.", "Doping only moves the Fermi level in the static crystal's bands, which is crude at 10²¹ per cm³. Phonon drag and polarons are left out, and whether the crystal can be so doped or so heated isn't calculated.", "The remaining notes are on the crystal's structure and ground state.", "The gap in r²SCAN is typically 20 to 30% too narrow, by our tests."], "structure": {"cell": {"a": 6.868, "c": 10.816}, "sites": [["Sr", "4a", 0, 0, 0.25], ["Sr", "8h", 0.1817, 0.6817, 0], ["Si", "4b", 0, 0.5, 0.25], ["O", "4c", 0, 0, 0], ["O", "16l", 0.1331, 0.6331, 0.3421]], "relaxed_in": "r²SCAN", "starting_structure": "a calculated one from the Materials Project"}, "values": {"net_doping_per_cm3": [1e+18, 1e+19, 1e+20, 1e+21], "seebeck_coefficient_microvolt_per_K": {"300 K": [-375, -187, -58, -48], "600 K": [-475, -282, -130, -85], "900 K": [-562, -368, -203, -111]}, "seebeck_coefficient_with_scattering_by_density_of_states_microvolt_per_K": {"300 K": [-326, -145, -26, 3], "600 K": [-413, -220, -51, 24], "900 K": [-469, -273, -91, 18]}, "seebeck_coefficient_by_axis_microvolt_per_K": {"a": {"300 K": [-376, -188, -57, -40], "600 K": [-472, -279, -123, -75], "900 K": [-552, -357, -189, -102]}, "c": {"300 K": [-374, -187, -60, -56], "600 K": [-480, -287, -145, -97], "900 K": [-580, -386, -225, -123]}}, "conductivity_over_relaxation_time_1e18_per_ohm_m_s": {"300 K": [0.069, 0.69, 6.4, 33], "600 K": [0.065, 0.64, 5.7, 32], "900 K": [0.054, 0.54, 4.8, 30]}, "conductivity_over_relaxation_time_by_axis_1e18_per_ohm_m_s": {"a": {"300 K": [0.069, 0.68, 6.3, 27], "600 K": [0.064, 0.63, 5.5, 26], "900 K": [0.052, 0.52, 4.5, 24]}, "c": {"300 K": [0.07, 0.69, 6.4, 45], "600 K": [0.066, 0.66, 6.0, 43], "900 K": [0.059, 0.58, 5.4, 41]}}, "fermi_level_above_the_conduction_band_bottom_eV": {"300 K": [-0.05, 0.03, 0.19, 0.42], "600 K": [-0.15, -0.02, 0.15, 0.4], "900 K": [-0.29, -0.11, 0.1, 0.37]}, "conductivity_mass_in_electron_masses": {"300 K": [0.41, 0.41, 0.44, 0.86], "600 K": [0.43, 0.44, 0.5, 0.89], "900 K": [0.52, 0.52, 0.59, 0.95]}, "seebeck_mass_in_electron_masses": {"300 K": [0.4, 0.4, 0.42, 1.6], "600 K": [0.43, 0.44, 0.54, 1.5], "900 K": [0.57, 0.58, 0.71, 1.4]}, "highest_power_factor_over_relaxation_time_1e10_W_per_m_K2_s": {"300 K": 7.5, "600 K": 23, "900 K": 37}, "doping_at_that_power_factor_per_cm3": {"300 K": 1e+21, "600 K": 1e+21, "900 K": 1e+21}, "seebeck_coefficient_at_that_power_factor_microvolt_per_K": {"300 K": -48, "600 K": -85, "900 K": -111}, "with_a_coefficient_of_at_least_100_microvolt_per_K": {"highest_power_factor_over_relaxation_time_1e10_W_per_m_K2_s": {"300 K": 2.6, "600 K": 19}, "doping_at_that_power_factor_per_cm3": {"300 K": 2e+19, "600 K": 5e+20}, "seebeck_coefficient_at_that_power_factor_microvolt_per_K": {"300 K": -129, "600 K": -100}}, "gap_of_these_bands_eV": 5.56}, "ground_state": {"method": "r²SCAN", "program": "dft", "energy_above_hull_meV_per_atom": 11, "magnetic_order": "none"}, "notes_on_the_results": {"notes": ["The bands are r²SCAN's, corrected by a fit to HSE06's own levels at 35 k-points. Near the edges the fit misses a point that is left out of it by about 4 meV, on average.", "The bands have a gap of 5.56 eV, against a gap of 4.65 eV in r²SCAN with spin–orbit coupling.", "Within 0.3 eV of their bottom, the conduction bands have minima at Γ (one valley) and at the zone-boundary point k = (0, 0, 1) (one valley, 0.29 eV higher). Here k is in the reciprocal axes of the conventional cell. Valleys with a barrier of under 15 meV between them count as one.", "The highest power factor is sought among the dopings of 10¹⁷ to 10²¹ per cm³ that give the coefficient the carriers' own sign, and leave the Fermi level within 0.5 eV of the gap. At 300, 600 and 900 K it is still rising at one of those limits. At 300 and 600 K its coefficient is under 100 μV/K in size, so the carriers' own conduction of heat would leave a poor thermoelectric.", "The remaining notes are on the crystal's structure and ground state.", "Another structure of this formula, a measured one (COD 4001112) in space group P4/ncc, lies 5 meV per atom below the crystal."]}, "run_times": {"this_property": ["r²SCAN+SOC single point with band energies, 9 runs (18 atoms, 75 k-points): from 10 s (bands at 5 k-points) to 44 s (bands at 64 k-points) on 16 vCPUs (AMD EPYC), summing to 4.2 min.", "Gaussian-process model of a hybrid's correction to the bands, 3 runs: 2 to 3 s each on 4 vCPUs (AMD EPYC), summing to 7 s.", "HSE06+SOC single point with band energies, 2 runs (18 atoms, 16 k-points, light settings): 77 s (bands at 12 k-points) and 1.8 min (bands at 18 k-points) on 16 vCPUs (AMD EPYC).", "BoltzTraP2, band interpolation and Boltzmann transport (18 atoms, 12 bands, 361 irreducible k-points): 7 s on 4 vCPUs (AMD EPYC).", "BoltzTraP2, band interpolation and search for valleys (18 atoms, 12 bands, 361 irreducible k-points): 3 s on 4 vCPUs (AMD EPYC).", "Together these used 2.0 vCPU-hours."]}}